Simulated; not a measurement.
{"formula": "Nb2Mo4Al3C3", "space_group": "C2/c", "property": "plasma frequency and Fermi velocity", "method": {"name": "r²SCAN", "program": "The DFT code and BoltzTraP2 26.3.1", "known_error": "In our tests on 28 metals, its plasma frequencies missed the measured ones by 13% in the median and were mostly too high, most of all in the magnets Fe and FeSn, at 1.7 and 2.6 times the measured."}, "notes": ["BoltzTraP2 interpolated the bands from 1469 irreducible k-points. The sums over the Fermi surface are at 300 K, without spin–orbit coupling. The plasma frequency is Drude's, unscreened. All electrons are taken to have one mean free path λ, which isn't calculated. Correlations that make electrons heavier are left out."], "values": {"plasma_frequency_eV": 2.95, "rms_fermi_velocity_1e5_m_per_s": 2.63, "resistivity_times_mean_free_path_1e-16_ohm_m2": 16.6, "lowest_plasma_frequency_eV": 2.08, "highest_plasma_frequency_eV": 3.35, "resistivity_times_mean_free_path_along_best_axis_1e-16_ohm_m2": 13.5, "resistivity_times_mean_free_path_along_worst_axis_1e-16_ohm_m2": 27.0}, "structure": {"cell": {"a": 9.163, "b": 5.292, "c": 13.831, "beta": 102.76}, "sites": [["Nb", "8f", 0.0512, 0.0836, 0.9026], ["Mo", "8f", 0.1114, 0.417, 0.0851], ["Mo", "8f", 0.2218, 0.4161, 0.4149], ["Al", "4e", 0, 0.5346, 0.25], ["Al", "8f", 0.1906, 0.107, 0.2494], ["C", "4c", 0.25, 0.25, 0], ["C", "8f", 0.0816, 0.2447, 0.4999]], "relaxed_in": "r²SCAN", "starting_structure": "a calculated one from the Open Quantum Materials Database"}, "ground_state": {"method": "r²SCAN", "program": "dft", "energy_above_hull_meV_per_atom": 71, "magnetic_order": "none"}, "notes_on_the_results": {"notes": ["The plasma frequency is 3.35 eV along a, 3.24 along b and 2.08 normal to the ab plane, with a root mean square of 2.95. On their own k-mesh, these sums have 0.65 states per eV and atom at the Fermi level.", "The resistivity times λ is 13.5 × 10⁻¹⁶ Ω m² along a, 14.4 along b and 27.0 normal to the ab plane, with a harmonic mean of 16.6."]}, "run_times": {"this_property": ["r²SCAN single point with band energies, 8 runs (24 atoms, 160 k-points): from 25 s (bands at 70 k-points) to 60 s (bands at 494 k-points) on 16 vCPUs, summing to 6.1 min.", "BoltzTraP2, band interpolation and Boltzmann transport, 4 runs (24 atoms, 13 bands): from 4 s (70 irreducible k-points) to 16 s (1,469 irreducible k-points) on 4 vCPUs (AMD EPYC), summing to 30 s.", "Together these used 1.7 vCPU-hours."]}}